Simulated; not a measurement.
{"formula": "TlCu2Br8", "space_group": "P-1", "property": "orbital make-up of the electronic states", "method": {"name": "r²SCAN+rVV10, with Löwdin's projections of the states", "program": "our DFT code", "known_error": "In our tests on 61 crystals, our DFT code and VASP agreed within 0.05 eV on a centre and 1 point on a share nine times in ten, but another choice of orbitals often changes a share by 10 to 60% of itself, and typically moves a centre by 0.1 eV, or by 0.3 for an early metal's d and 0.7 for a metal's p."}, "notes": ["Our DFT code projects the states on free atoms' orbitals, made orthogonal by Löwdin's method, and our own script averages over energy, so counts and shares are approximate.", "A shell's centre is the mean energy of the middle 80% of its filled states, over all its element's atoms, and its marks are the means around their 10% and 90% points. Its count includes its share of the bonds, so a formally empty shell has one too.", "Energies are from the valence-band top, and states are counted down to −12 eV, or −17 for Tl 6s, Tl 6p and Br 4p. A shell may have gaps between its marks, so its centre is a mean and needn't be a level. Weight in a distant band can pull a mark far out, and the centre too.", "The shares of the highest filled and the lowest empty state are means over any states that are degenerate with them. Those within 0.3 eV can differ, since a flatter band nearby can outweigh that state.", "The rest of the states lies in shells that aren't named, such as most elements' outer s, or in no orbital, as between the atoms. Most metals' empty p shells aren't projected on, so their neighbours' counts and shares take in part of that weight.", "These states are calculated without spin–orbit coupling, which would split Br 4p and Tl 6p.", "The remaining notes are on the crystal's structure and ground state.", "r²SCAN binds monovalent Cu in halides too weakly against divalent Cu and the metal, by 0.3 to 0.5 eV for each Cu atom in our tests against measurement. So it makes the real CuCl, CuBr and CuI unstable, and halides with less Cu too stable.", "Without a U, the gap in r²SCAN+rVV10 of a compound with moments on an open d shell can be several times too narrow.", "r²SCAN+rVV10 can choose the wrong magnetic order, or give one to a crystal that really has none."], "caution": "The crystal's structure or ground state is in some doubt; see the notes after the results.", "values": {"filled_shells": {"Tl 6s": {"electrons_per_atom": 1.2, "centre_eV": -6.28, "lower_mark_eV": -10.7, "upper_mark_eV": -4.2}, "Tl 6p": {"electrons_per_atom": 1.4, "centre_eV": null, "lower_mark_eV": null, "upper_mark_eV": -1.8}, "Cu 3d": {"electrons_per_atom": 9.5, "centre_eV": -2.32, "lower_mark_eV": -3.8, "upper_mark_eV": -0.9}, "Br 4p": {"electrons_per_atom": 5.3, "centre_eV": -2.27, "lower_mark_eV": -4.5, "upper_mark_eV": -0.6}}, "shares_within_0.3_eV_of_the_valence_band_top_percent": {"Br 4p": 75, "Cu 3d": 23, "the rest": 2}, "shares_within_0.3_eV_of_the_conduction_band_bottom_percent": {"Br 4p": 58, "Cu 3d": 39, "Tl 6s": 1, "the rest": 2}, "shares_of_the_highest_filled_state_percent": {"Br 4p": 77, "Cu 3d": 21, "the rest": 1}, "shares_of_the_lowest_empty_state_percent": {"Br 4p": 54, "Cu 3d": 42, "Tl 6s": 1, "Tl 6p": 1, "the rest": 3}}, "structure": {"cell": {"a": 6.842, "b": 7.557, "c": 12.923, "alpha": 105.77, "beta": 99.89, "gamma": 93.44}, "sites": [["Tl", "2i", 0.0843, 0.4596, 0.2528], ["Cu", "2i", 0.0528, 0.7528, 0.5331], ["Cu", "2i", 0.2521, 0.6186, 0.0218], ["Br", "2i", 0.0926, 0.3369, 0.8805], ["Br", "2i", 0.1546, 0.8204, 0.9132], ["Br", "2i", 0.1925, 0.193, 0.3533], ["Br", "2i", 0.1991, 0.4616, 0.6133], ["Br", "2i", 0.2848, 0.7613, 0.4176], ["Br", "2i", 0.2975, 0.979, 0.6716], ["Br", "2i", 0.3934, 0.4328, 0.137], ["Br", "2i", 0.4369, 0.9017, 0.14]], "relaxed_in": "r²SCAN+rVV10", "starting_structure": "a calculated one from the Alexandria database"}, "ground_state": {"method": "r²SCAN+rVV10", "program": "our DFT code", "energy_above_hull_meV_per_atom": 64, "magnetic_order": "antiferromagnetic", "kind_of_order_is_decided_in_this_method": false}, "notes_on_the_results": {"notes": ["Part of Tl 6p lies far down, among the s bands, which pull its lower mark down to −14.9 eV, and can pull its centre too, which comes out at −6.93 eV, so neither is given as a value.", "The remaining notes are on the crystal's structure and ground state.", "The crystal's relaxation began in space group C2/m with 11 atoms in the primitive cell, and didn't keep that symmetry.", "The magnetic order is undecided, since the lowest states are too close to rank with confidence.", "The gap depends on the order: in r²SCAN+rVV10 and on the same k-points, another state, with a net moment of 1.0 μB per formula unit, has a gap that is 0.08 eV narrower.", "Against the structure on which the magnetic orders were first compared, the lowest one's relaxation strains the crystal by up to 6.0% and shifts atoms by up to 1.07 Å.", "The ground state's band edges weren't searched for again with spin–orbit coupling, so its gap with that may be too wide."]}, "run_times": {"this_property": ["Our DFT code, r²SCAN+rVV10 single point with density of states (44 atoms, 36 k-points, 200-point k-mesh for the density of states, spin-polarised): 13 min on 16 vCPUs (Intel Xeon)."]}}